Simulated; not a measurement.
{"formula": "K3Pa2NpSe6", "space_group": "C2/m", "property": "altermagnetism and spin splitting", "method": {"name": "r²SCAN+rVV10", "program": "dft", "known_error": "Its classing of a given order agreed with a second analysis for all 137 antiferromagnets in our tests, so it is as sure as the calculated order and structure."}, "notes": ["The values leave out spin–orbit coupling.", "The remaining notes are on the crystal's structure and ground state.", "Few compounds of Pa have been made, so a missing competing phase is likelier than usual.", "A partly filled 5f shell has several states in r²SCAN, and a calculation can end in one that is up to 0.1 eV per atom above the lowest, with another gap and another ranking of the magnetic orders.", "The moments on protactinium and neptunium are the spins alone, without the orbital moment, which opposes the spin and is usually as large or larger. The real moments on protactinium and neptunium, and their order, may be quite different, or they may vanish.", "r²SCAN puts the filled 5f levels of protactinium and neptunium too high and the empty ones too low, which can close a gap.", "r²SCAN+rVV10 can give a metal moments that are too large, or that the real one lacks, and can choose the wrong order."], "caution": "The crystal's structure or ground state is in some doubt; see the notes after the results.", "structure": {"cell": {"a": 19.564, "b": 4.155, "c": 9.16, "beta": 109.36}, "sites": [["K", "2a", 0, 0, 0], ["K", "4i", 0.3347, 0, 0.6642], ["Pa", "4i", 0.3303, 0, 0.1604], ["Np", "2c", 0, 0, 0.5], ["Se", "4i", 0.1602, 0, 0.6079], ["Se", "4i", 0.173, 0, 0.0677], ["Se", "4i", 0.4888, 0, 0.264]], "relaxed_in": "r²SCAN+rVV10", "starting_structure": "a calculated one from the Alexandria database"}, "values": {"is_altermagnet": false, "largest_spin_moment_within_a_sphere_μB": 3.8}, "ground_state": {"method": "r²SCAN+rVV10", "program": "dft", "energy_above_hull_meV_per_atom": 23, "magnetic_order": "antiferromagnetic", "kind_of_order_is_decided_in_this_method": false}, "notes_on_the_results": {"notes": ["In the calculated order, spins are parallel out to 7.44 Å, and opposed in all of the Np–Pa pairs at 8.05 Å and in all at 8.08 Å. The real crystal's pattern can be another.", "It isn't an altermagnet, since a translation takes one spin's atoms to the other's, which makes the two spins' bands the same at every k-point. None of the orders that were searched is one.", "The remaining notes are on the crystal's structure and ground state.", "The magnetic order is undecided, since the lowest states are too close to rank with confidence."]}}